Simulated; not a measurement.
{"formula": "DyMoB4", "space_group": "Pbam", "property": "lattice thermal conductivity", "of": {"temperature_K": 300}, "method": {"name": "the phonons' Boltzmann equation with three-phonon, four-phonon and isotope scattering, and wave-like tunnelling between branches, on forces from r²SCAN", "program": "Our DFT code, phono3py 4.13 and FourPhonon 1.3, with our own scripts for the force constants", "known_error": "In our test of r²SCAN near 300 K on 44 crystals that are bonded in three dimensions, it lay typically 13% above single crystals' measured values and 50% above polycrystals', and one in ten was off by a factor of 2."}, "notes": ["The conductivity is a mean over directions, for the perfect lattice as it is at 0 K, whether or not that survives to this temperature.", "The force constants were fitted to the forces in 58 randomly displaced supercells, with Born charges found by perturbation theory in our DFT code with r²SCAN.", "The strongest bonds set the cubic forces' share, which says little of a loosely held atom.", "The carriers' medians are weighted by the heat that each mode carries, and that of the free path needn't be the product of the other two. These medians follow whichever modes still carry the heat, so more scattering can raise them.", "Branches are counted from the lowest at each wavevector.", "The phonons' mesh has 273 wavevectors, and a listed mode's share of the heat is that of all its equivalent wavevectors together. The modes nearest Γ also stand for the longer waves that the mesh misses, so their shares, and those of the lowest frequencies, depend on the mesh.", "Tunnelling between branches is in the conductivity, and is left out of the shares of the heat and of the medians.", "The grains' walls are taken to scatter every phonon. The values by axis within one grain include tunnelling.", "The crystal is taken as perfectly ordered, and any mixing of its elements on one kind of site, as in a solid solution, would usually lower the conductivity, and greatly if their masses differ widely.", "The 4f levels of Dy, which scatter phonons and hold heat in a real crystal, are left out.", "Wavevectors q are in the reciprocal axes of the conventional cell.", "Our tests of these vibrations against measurement had no crystal with a partly filled 4f shell in the core.", "The remaining notes are on the crystal's structure and ground state.", "Dy is calculated as trivalent, with its 4f electrons held in the core, so their moment and levels are left out. Its PAW file is pslibrary's, regenerated with an added f projector that was set by agreement with VASP.", "In an intermetallic compound, boride, carbide or silicide of a transition metal, the gap in r²SCAN can be too wide as well as too narrow."], "values": {"conductivity_W_per_m_K": 32, "conductivity_by_axis_W_per_m_K": {"a": 30, "b": 28, "c": 36}, "isotopically_pure_conductivity_W_per_m_K": 35, "conductivity_in_100_nm_grains_W_per_m_K": 10, "conductivity_by_axis_within_one_100_nm_grain_W_per_m_K": {"a": 10, "b": 8.6, "c": 11}, "frequency_below_which_heat_is_carried_in_100_nm_grains_cm-1": {"50%": 109, "90%": 397}, "percent_of_heat_by_the_lowest_three_branches_in_100_nm_grains": 53, "lattice_thermal_diffusivity_mm2_per_s": 12, "isochoric_heat_capacity_MJ_per_m3_K": 2.57, "heat_carriers": {"median_free_path_nm": 260, "median_speed_km_per_s": 4.4, "median_lifetime_ps": 59, "percent_of_heat_capacity_that_carries_half_the_heat": 0.43}, "frequency_below_which_heat_is_carried_cm-1": {"50%": 76, "90%": 135}, "percent_of_heat_by_frequency_cm-1": {"0 to 50": 16, "50 to 75": 33, "75 to 100": 22, "100 to 125": 16, "125 to 150": 5, "150 to 175": 1, "175 to 200": 1, "200 to 225": 2, "over 225": 4}, "percent_of_heat_by_branch": {"1": 24, "2": 24, "3": 30, "4": 3, "5": 6, "6": 1, "7 to 72": 11}, "modes_that_carry_the_most_heat": [{"branch": 3, "at": "q = (0, 0, 1/13)", "equivalent_wavevectors": 2, "frequency_cm-1": 51, "speed_km_per_s": 7.0, "lifetime_ps": 340, "percent_of_heat": 9.3}, {"branch": 2, "at": "q = (1/7, 0, 0)", "equivalent_wavevectors": 2, "frequency_cm-1": 40, "speed_km_per_s": 4.9, "lifetime_ps": 270, "percent_of_heat": 4.4}, {"branch": 3, "at": "q = (1/7, 0, 0)", "equivalent_wavevectors": 2, "frequency_cm-1": 61, "speed_km_per_s": 7.1, "lifetime_ps": 110, "percent_of_heat": 3.7}, {"branch": 1, "at": "q = (1/7, 0, 1/13)", "equivalent_wavevectors": 4, "frequency_cm-1": 50, "speed_km_per_s": 4.4, "lifetime_ps": 160, "percent_of_heat": 3.5}, {"branch": 2, "at": "q = (0, 1/3, 0)", "equivalent_wavevectors": 2, "frequency_cm-1": 49, "speed_km_per_s": 4.7, "lifetime_ps": 170, "percent_of_heat": 3.4}, {"branch": 3, "at": "q = (0, 1/3, 0)", "equivalent_wavevectors": 2, "frequency_cm-1": 72, "speed_km_per_s": 6.7, "lifetime_ps": 83, "percent_of_heat": 3.3}, {"branch": 1, "at": "q = (0, 1/3, 1/13)", "equivalent_wavevectors": 4, "frequency_cm-1": 55, "speed_km_per_s": 4.3, "lifetime_ps": 120, "percent_of_heat": 3.1}, {"branch": 1, "at": "q = (1/7, 1/3, 1/13)", "equivalent_wavevectors": 8, "frequency_cm-1": 66, "speed_km_per_s": 4.1, "lifetime_ps": 70, "percent_of_heat": 2.7}], "heat_capacity_weighted_anharmonic_linewidth_percent_of_frequency": 0.38, "cubic_forces_at_classical_thermal_displacements_percent_of_harmonic": 12, "four_phonon_percent_of_heat_carrying_phonons_scattering": 1, "tunnelling_percent_of_conductivity": 1}, "structure": {"cell": {"a": 6.015, "b": 11.622, "c": 3.62}, "sites": [["Dy", "4g", 0.1272, 0.1495, 0], ["Mo", "4g", 0.1287, 0.4169, 0], ["B", "4h", 0.0241, 0.6934, 0.5], ["B", "4h", 0.1139, 0.5474, 0.5], ["B", "4h", 0.1337, 0.9681, 0.5], ["B", "4h", 0.2139, 0.814, 0.5]], "relaxed_in": "r²SCAN", "starting_structure": "a calculated one from the Materials Project"}, "ground_state": {"method": "r²SCAN", "program": "our DFT code", "energy_above_hull_meV_per_atom": 0, "magnetic_order_without_4f_moments": "none"}, "notes_on_the_results": {"notes": ["The conductivity would be 2% higher without four-phonon scattering, and 1% lower in the relaxation-time approximation.", "Our own correction for the longest sound waves, which phono3py's mesh samples poorly, gives 20% of the conductivity.", "By the fitted force constants, the lowest optical mode at Γ is 108 cm⁻¹, moving the atoms mostly along a, with 74% of its kinetic energy on Dy and 21% on Mo; and the lowest mode of the waves that double the cell, at q = (0, 1/2, 0), is 70 cm⁻¹, moving the atoms mostly along c, with 62% of its kinetic energy on Dy, 27% on Mo and 11% on B. A mode can be low because its atoms are heavy, so these shares needn't show which atom is held most loosely.", "A separate calculation of its harmonic spectrum, by frozen waves, found no imaginary mode at its own wavevectors."]}, "run_times": {"this_property": ["Drawing of randomly displaced supercells: 3 s on 4 vCPUs (AMD EPYC).", "Our DFT code, r²SCAN single point, 62 runs: from 18 s (72 atoms, 24 k-points) to 87 s (120 atoms, 36 k-points) on 16 vCPUs, summing to 37 min.", "Our DFT code, r²SCAN DFPT permittivity and Born charges with their ground state (24 atoms, 162 k-points, 400-point k-mesh for the field's response in a reduced basis): 7.1 min on 16 vCPUs (Intel Xeon).", "Our DFT code, r²SCAN DFPT permittivity and Born charges with their ground state (24 atoms, 616 k-points, 9,504-point k-mesh for the field's response in a reduced basis): 17 min on 32 vCPUs (AMD EPYC).", "phono3py and FourPhonon, phonon Boltzmann transport with three-phonon scattering and randomly sampled four-phonon processes, after a fit of force constants to given forces (24 atoms, 273 three-phonon q-points): 3.9 min on 16 vCPUs (Intel Xeon).", "Together these used 22 vCPU-hours."]}}